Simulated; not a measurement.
{"fragment": "SiH2Cl", "formula": "SiH2Cl", "covered_by": "PF3*, 5 in the cell, or 3.7 a nm²", "face": "Mo₃Si(110)", "about": "Part of a network of reactions for the thermal atomic layer deposition of Mo3Si on itself. The slab was cut from the crystal at rev-vdW-DF2's lattice (a = 4.891 Å), and is 6.7 Å thick, with its lowest 44% of atoms held and Si outermost. In rev-vdW-DF2 it had the lowest surface energy of 15 endings of 5 low-index faces that aren't polar, each in its smallest cell, at chemical potentials midway between those of the film's equilibria with its two neighbouring solids. In rev-vdW-DF2's tests of this slab with Cl, CO and an adatom, a finer k-mesh than the energies' moved an energy of adsorption by up to 0.008 eV (0.5%), a wider cell (where the site was the same) by 0.005 eV (0.3%), and more held layers by 0.05 eV (3.1%), where the percentages are of those energies' mean size.", "method": "Plane-wave PAW DFT in our DFT code. rev-vdW-DF2 made the structures and vibrations, from starts that learned potentials proposed, and r²SCAN+rVV10, optB88-vdW and RPBE are single points on those structures. optB88-vdW is close kin to rev-vdW-DF2, so their agreement shows little. RPBE has no dispersion, so it binds large fragments too weakly, to the slab and to each other. A star marks what is adsorbed. Energies are electronic, with no zero-point energy unless they say so. PET-MAD ran with D3 dispersion. The slab is Mo48Si24, with its lowest 32 atoms held, in a cell of 1.35 nm² by 22.5 Å, with a dipole correction. Its k-mesh is 2×2 shifted for structures and 3×3 shifted for energies, which are extrapolated from a Gaussian smearing of 0.2 eV. Each energy had a search for lower electronic states. rev-vdW-DF2's also tested for a magnet, and the other methods have spin only where it found one. In a bond or a structure the slab's atoms are marked (s) and the layer's (l), and z is from the slab's highest atom under the layer alone. Atoms count as bonded within 1.22 times the sum of their covalent radii plus 0.1 Å, and hollows of different stacking aren't told apart. Wavenumbers are with the slab held still, so by the reduced mass the stretch of a bond to one of its atoms is too low, by up to about half where that atom is much the lighter. The layer is held still too, so the stretch of a heavy atom's bond to one of its light atoms can be several times too low. The layer's copies are spectators, and whatever the equation names is added to them. Every structure has that same count, which stay whole on the slab but are arranged anew, and its energy is taken against the layer alone, as its own search arranged it, which needn't be the lowest way. What is added can squeeze the spectators into the rest of a small cell, which can cost more than on a wide face at this coverage. Only a metal atom that is added, bare or in a complex, may bond to spectators, and not if one of its ligands is their like. Any other bond to one counts as another species, and so as another step. Whether such a layer would form, or last at a process's temperature, isn't tested here.", "the_layer_alone_in_rev-vdW-DF2": {"copies_by_their_bonds": {"P to 1 Mo": 5}}, "known_errors": ["Against 9 binding energies of H, O and small molecules on Ru, Rh and Ir, derived from measurements, the mean absolute error was 0.33 eV (29% of the mean size) in rev-vdW-DF2, 0.49 (43%) in r²SCAN+rVV10, 0.33 (29%) in optB88-vdW and 0.29 (25%) in RPBE. In rev-vdW-DF2, all of them were too strong. RPBE's error is mostly that of NH₃ and two alkanes, which it binds too weakly or not at all. In rev-vdW-DF2, 7 differences between them of over 0.2 eV (0.61 on average) were 25% off, and 100% had the right sign. So rev-vdW-DF2 missed our pass mark (0.2 eV and 25%, with differences under 50% off and 85% right in sign). Trends between faces are barely tested. No measured case had a halogen, a precursor or a large ligand, or was on Mo or a compound.", "That check is of clean faces. Among spectators only two values were checked, water's binding among O on Ru and CO's barrier to burning among O on Rh (with 0.44 of a layer, against the measured 0.5), and the mean absolute error was 0.18 eV (20% of the mean size) in rev-vdW-DF2, 0.33 (37%) in r²SCAN+rVV10, 0.18 (21%) in optB88-vdW and 0.27 (30%) in RPBE. These are too few for a pass.", "A lower arrangement may exist. A fragment that is no step's reactant has seldom had such a start.", "Of 161 random states and tops on covered faces, a search twice as long from another seed found one lower by over 0.1 eV for 29 (18%), by 1.12 eV at most, and only a higher one for 25. It found one for 1 of the 2 that had none.", "In 14 random cases with no spin in the narrower cells, VASP's r²SCAN+rVV10 gave the saddles' heights over their two ends within 0.008 eV of this program's on average (1.0% of their mean size), and 0.04 eV at worst."], "search": "The learned potential PET-MAD relaxed 64 starts, and then 32 changes to the lowest. Some were set aside, as a spectator broke up (3 starts); it broke up (2 starts); a spectator rose out of contact with the slab (2 starts). Another learned potential relaxed the lowest again. DFT relaxed 4 of the proposed structures.", "reaction": "SiH4(g) + HCl(g) → SiH2Cl* + 1.5 H2(g)", "its_energy_eV": {"covered": {"rev-vdW-DF2": -1.6, "r²SCAN+rVV10": -1.7, "optB88-vdW": -1.51, "RPBE": -0.61, "range": "1.09 eV, 80% of their mean size (0.19 eV without RPBE)", "signs": "agree"}, "clean": {"rev-vdW-DF2": -1.98, "r²SCAN+rVV10": -2.02, "optB88-vdW": -1.93, "RPBE": -1.35}}, "rise_from_the_clean_face_eV": {"rev-vdW-DF2": 0.39, "r²SCAN+rVV10": 0.32, "optB88-vdW": 0.42, "RPBE": 0.75, "range": "0.43 eV, 91% of their mean size (0.10 eV without RPBE)", "signs": "agree"}, "in_rev-vdW-DF2": {"bonded": "Si to 3 Mo and 1 Si; H to 1 Mo", "bonded_on_the_clean_face": "Si to 2 Mo and 2 Si; H to 1 Mo", "bonds_to_the_slab_Å": {"Si1–Mo(s)": [2.48, 2.99, 3.01], "Si1–Si(s)": [2.58], "H3–Mo(s)": [1.77]}, "own_bonds_Å": {"Si1–H2": 1.49, "Si1–H3": 1.85, "Si1–Cl4": 2.12}, "bader_charge_e": -0.2, "bader_charges_e": {"Si1": 1.5, "H2": -0.62, "H3": -0.36, "Cl4": -0.72}, "work_function_eV": {"the_layer_alone": 5.36, "with_it": 5.41}, "wavenumbers_cm-1": "63 86 127 188 250 445 580 632 669 793 1667 2107", "to_the_nearest_spectators_Å": ["H3–F(l) 2.67", "H3–F(l) 2.70", "Cl4–F(l) 3.14"], "structure_Å": "Si1 0.00 0.00 1.15; H2 1.14 -0.41 2.02; H3 -1.09 -1.49 1.33; Cl4 -1.08 1.21 2.52; Mo(s) -0.75 1.12 -1.52; Mo(s) 1.28 -0.31 -1.56; Mo(s) -1.12 -1.53 -0.44; Si(s) 1.32 1.89 0.00; F(l) -0.90 -3.66 2.89; F(l) -3.22 -1.99 2.90; F(l) -4.16 0.71 2.90"}, "run_times": ["a search for a fragment's layers with the learned potential PET-MAD (120 atoms): 2,661 s on 16 vCPUs (AMD EPYC).", "anneals by molecular dynamics, and relaxations with a learned potential, and not DFT (92 atoms): 115 s on one shared H100.", "relaxations with a learned potential, and not DFT, 2 runs (92 to 96 atoms): 1 to 2 s each on one shared H100.", "rev-vdW-DF2 relaxation of a slab in our DFT code, 9 runs (92 to 96 atoms): 85 to 150 s each on 16 vCPUs (AMD EPYC, Intel Xeon).", "rev-vdW-DF2 single point on a slab in our DFT code, with a search for lower electronic states, 4 runs (92 to 96 atoms): 21 to 983 s each on 16 vCPUs (AMD EPYC, Intel Xeon).", "a search for a fragment's poses with the learned potential PET-MAD (76 atoms): 143 s on 16 vCPUs (AMD EPYC).", "a search for a fragment's poses among spectators with the learned potential PET-MAD (96 atoms): 441 s on 16 vCPUs (AMD EPYC).", "r²SCAN+rVV10 single point on a slab in our DFT code, with a search for lower electronic states, 2 runs (92 to 96 atoms): 239 to 423 s each on 16 vCPUs (AMD EPYC, Intel Xeon).", "optB88-vdW single point on a slab in our DFT code, with a search for lower electronic states, 2 runs (92 to 96 atoms): 61 to 75 s each on 16 vCPUs (AMD EPYC).", "RPBE single point on a slab in our DFT code, with a search for lower electronic states, 2 runs (92 to 96 atoms): 72 s each on 16 vCPUs (AMD EPYC, Intel Xeon).", "rev-vdW-DF2 force constants of an adsorbate by finite differences in our DFT code (96 atoms): 272 s on 16 vCPUs (AMD EPYC)."]}